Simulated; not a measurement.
{"material": "amorphous Sn₀.₆Zn₀.₄O₁.₆ on Si", "family": "amorphous insulators on silicon, germanium and other cubic channels", "design": {"channel": "Si", "host": "Sn", "guest": "Zn", "share": 0.4, "nitrogen": 0}, "what": "one periodic stack of amorphous Sn₀.₆Zn₀.₄O₁.₆ and Si(001), with two interfaces", "formula": "Sn30Zn20O96Si88", "method": "A stack is periodic, with two abrupt interfaces on Si(001), and has no native oxide, interlayer, hydrogen or fixed charge. The insulator has just enough extra anions to take the electrons of the faces' cut bonds. The insulator was melted and quenched between the faces by the learned potential PET-MAD, with every mass set to 25 u, under restraints that keep the channel whole, its back bonds free of anions, the anions apart and the film unpolarised. Then r²SCAN relaxed it for up to about eight steps at one k-point, with the channel's inner planes held, and lined up the two sides by the potentials at their atoms. The insulator's edges are medians over 6 cells of the glass alone, which PET-MAD quenched and r²SCAN relaxed. They are from PBE0 with 1/ε∞ of exact exchange, in one snapshot of PET-MAD's zero-point and 300 K vibrations. The channel's edges are HSE06's at r²SCAN's lattice, with the valence edge raised as spin–orbit coupling raises r²SCAN's. The code is our DFT code, but for the channel's lattice and spin–orbit shift and the glass's ε∞, which are VASP's.", "check_against_measurements": {"summary": "This method failed its check, against internal photoemission from one group on 12 channels and photoemission from seven groups on silicon. Between channels, a change in the insulator's conduction edge over the channel's valence edge was 0.68 eV off (root mean square), where 0.5 was allowed and predicting no change gives 0.70. A change of insulator was 0.69 eV off for electrons, against 0.64, and 0.87 for holes, against 0.92. Without silica, both were about twice as far off as predicting no change. Against internal photoemission, the conduction edges of insulators other than silica lay 0.5 eV too low on silicon, on average, and 0.5 eV too high on germanium. Barriers for holes were 0.7 eV too high on average, and Al₂O₃'s and HfO₂'s on silicon 0.9 to 2.3 eV too high. Nine of the alloy channels weren't compared, SiGe among them. The channel's gap, which the barrier for electrons subtracts, is unchecked, as are the density, the permittivity and the bonds.", "properties": {}}, "caveats": ["The potential feels no long-range field, and it sets where the ions near the interface end up, and so the interface's dipole. Melting eight pairs again in r²SCAN moved their mean barriers by up to 0.7 eV, and the standard errors leave that out.", "A stack has a gap if r²SCAN gives it over 0.3 eV at its one k-point. The others are averaged in, and the mean is unsound if they are the majority.", "By our own rule, a cell is partly crystallised if its cations' strongest Bragg peak is over half a perfect crystal's. Glassy ones have 0.15 to 0.4 of it, and some lie between.", "The hybrid's gaps of these glasses can miss those of real films by about 2 eV either way. Silica's is 9.9 eV against a measured 8.9 (Afanas'ev and Stesmans, 2000)."], "this_stack": {"electron_barrier_ev": null, "hole_barrier_ev": null, "r2scan_gap_at_one_k_point_ev": 0.177}, "mean_of_all_stacks": {"electron_barrier_ev": null, "hole_barrier_ev": null, "percent_with_a_gap": 0.0}, "partly_crystallised": false, "strongest_bragg_peak_of_the_cations": 0.203, "mean_atom_of_the_channel_faces": {"bonds_to_insulator_anions": 2.25, "bonds_to_insulator_cations": 0.0, "bonds_along_the_face": 0.0, "share_with_under_four_bonds": 0.0}, "largest_force_left_ev_angstrom": 1.05, "quench_ps": 14.7, "structure_from_learned_potential": {"lattice_angstrom": [[10.88, 0.0, 0.0], [0.0, 10.88, 0.0], [0.0, 0.0, 31.976]], "sites_fractional": [["Si", 0.0135, 0.0208, 0.4242], ["Si", 0.2282, 0.2231, 0.4295], ["Si", 0.9891, 0.4566, 0.4313], ["Si", 0.2532, 0.7749, 0.428], ["Si", 0.4931, 0.9304, 0.4449], ["Si", 0.7722, 0.258, 0.4298], ["Si", 0.5074, 0.5128, 0.4288], ["Si", 0.672, 0.7441, 0.4372], ["Si", 0.1253, 0.3644, 0.3822], ["Si", 0.364, 0.1319, 0.3818], ["Si", 0.1201, 0.8769, 0.382], ["Si", 0.3654, 0.6246, 0.3869], ["Si", 0.6213, 0.3669, 0.3881], ["Si", 0.8716, 0.1256, 0.3823], ["Si", 0.611, 0.8773, 0.3827], ["Si", 0.8945, 0.6015, 0.3848], ["Si", 0.9973, 0.2464, 0.3392], ["Si", 0.2487, 0.9992, 0.34], ["Si", 0.9973, 0.7465, 0.3417], ["Si", 0.2476, 0.4991, 0.3418], ["Si", 0.5, 0.2493, 0.3418], ["Si", 0.7464, 0.9976, 0.3415], ["Si", 0.4911, 0.746, 0.341], ["Si", 0.7463, 0.4957, 0.3435], ["Si", 0.125, 0.125, 0.2977], ["Si", 0.375, 0.375, 0.2977], ["Si", 0.125, 0.625, 0.2977], ["Si", 0.375, 0.875, 0.2977], ["Si", 0.625, 0.125, 0.2977], ["Si", 0.875, 0.375, 0.2977], ["Si", 0.625, 0.625, 0.2977], ["Si", 0.875, 0.875, 0.2977], ["Si", 0.0, 0.0, 0.2552], ["Si", 0.25, 0.25, 0.2552], ["Si", 0.0, 0.5, 0.2552], ["Si", 0.25, 0.75, 0.2552], ["Si", 0.5, 0.0, 0.2552], ["Si", 0.75, 0.25, 0.2552], ["Si", 0.5, 0.5, 0.2552], ["Si", 0.75, 0.75, 0.2552], ["Si", 0.125, 0.375, 0.2126], ["Si", 0.375, 0.125, 0.2126], ["Si", 0.125, 0.875, 0.2126], ["Si", 0.375, 0.625, 0.2126], ["Si", 0.625, 0.375, 0.2126], ["Si", 0.875, 0.125, 0.2126], ["Si", 0.625, 0.875, 0.2126], ["Si", 0.875, 0.625, 0.2126], ["Si", 0.0, 0.25, 0.1701], ["Si", 0.25, 0.0, 0.1701], ["Si", 0.0, 0.75, 0.1701], ["Si", 0.25, 0.5, 0.1701], ["Si", 0.5, 0.25, 0.1701], ["Si", 0.75, 0.0, 0.1701], ["Si", 0.5, 0.75, 0.1701], ["Si", 0.75, 0.5, 0.1701], ["Si", 0.125, 0.125, 0.1276], ["Si", 0.375, 0.375, 0.1276], ["Si", 0.125, 0.625, 0.1276], ["Si", 0.375, 0.875, 0.1276], ["Si", 0.625, 0.125, 0.1276], ["Si", 0.875, 0.375, 0.1276], ["Si", 0.625, 0.625, 0.1276], ["Si", 0.875, 0.875, 0.1276], ["Si", 0.9951, 0.0083, 0.0837], ["Si", 0.2484, 0.2493, 0.0847], ["Si", 0.9993, 0.5035, 0.0838], ["Si", 0.2451, 0.7488, 0.0849], ["Si", 0.5016, 0.9999, 0.0847], ["Si", 0.7515, 0.2547, 0.0821], ["Si", 0.5016, 0.5005, 0.0835], ["Si", 0.7485, 0.7497, 0.0829], ["Si", 0.1393, 0.3891, 0.0434], ["Si", 0.3766, 0.1276, 0.0433], ["Si", 0.1178, 0.8773, 0.0446], ["Si", 0.3675, 0.6202, 0.0421], ["Si", 0.6254, 0.3795, 0.0385], ["Si", 0.8847, 0.1401, 0.0363], ["Si", 0.6274, 0.8801, 0.0391], ["Si", 0.8749, 0.6258, 0.04], ["Si", 0.9582, 0.2522, 0.9722], ["Si", 0.2651, 0.9822, 0.0039], ["Si", 0.9846, 0.7731, 0.9971], ["Si", 0.2835, 0.4672, 0.9939], ["Si", 0.4943, 0.2461, 0.9946], ["Si", 0.716, 0.0442, 0.9949], ["Si", 0.4703, 0.7718, 0.0025], ["Si", 0.7737, 0.4805, 0.9931], ["O", 0.1468, 0.1196, 0.8571], ["O", 0.9239, 0.6395, 0.7278], ["O", 0.7017, 0.7884, 0.7177], ["Zn", 0.9586, 0.4228, 0.5788], ["O", 0.5033, 0.8775, 0.7999], ["Sn", 0.0052, 0.1144, 0.5725], ["O", 0.4793, 0.2558, 0.8544], ["Sn", 0.2054, 0.5248, 0.6033], ["O", 0.814, 0.1317, 0.7265], ["O", 0.0528, 0.58, 0.5656], ["Sn", 0.3199, 0.1678, 0.8437], ["O", 0.8769, 0.3627, 0.442], ["Sn", 0.5957, 0.8429, 0.6672], ["O", 0.566, 0.8106, 0.4689], ["O", 0.8889, 0.3748, 0.7043], ["O", 0.5867, 0.3249, 0.5298], ["O", 0.7057, 0.717, 0.7999], ["Sn", 0.7194, 0.2813, 0.7055], ["O", 0.3868, 0.362, 0.9919], ["O", 0.2996, 0.9942, 0.6116], ["O", 0.2307, 0.7073, 0.6068], ["O", 0.0637, 0.8925, 0.8961], ["O", 0.7292, 0.5706, 0.9574], ["O", 0.9895, 0.36, 0.868], ["Zn", 0.0674, 0.7584, 0.697], ["Zn", 0.3346, 0.8745, 0.71], ["Sn", 0.1298, 0.4151, 0.906], ["Sn", 0.6055, 0.1752, 0.8972], ["Sn", 0.971, 0.6067, 0.838], ["Sn", 0.3392, 0.0724, 0.5472], ["O", 0.4453, 0.6214, 0.7405], ["Zn", 0.6, 0.1489, 0.5049], ["Zn", 0.8477, 0.8609, 0.4974], ["Zn", 0.3611, 0.6237, 0.6851], ["O", 0.0688, 0.4312, 0.6296], ["Zn", 0.1555, 0.3518, 0.5114], ["O", 0.063, 0.4861, 0.4744], ["Sn", 0.2349, 0.1182, 0.654], ["Sn", 0.7326, 0.1164, 0.7891], ["O", 0.9212, 0.9408, 0.5871], ["O", 0.4909, 0.0462, 0.4747], ["O", 0.8239, 0.259, 0.8113], ["O", 0.6074, 0.2115, 0.7565], ["O", 0.944, 0.1414, 0.9398], ["O", 0.661, 0.6551, 0.6523], ["O", 0.1844, 0.7513, 0.4728], ["Zn", 0.5616, 0.7468, 0.7612], ["O", 0.1764, 0.4701, 0.7263], ["O", 0.2101, 0.8705, 0.8113], ["O", 0.0336, 0.2862, 0.5485], ["Sn", 0.0538, 0.9394, 0.8333], ["Zn", 0.2313, 0.9779, 0.9105], ["O", 0.8542, 0.3622, 0.976], ["Sn", 0.3671, 0.8319, 0.8408], ["Zn", 0.115, 0.9019, 0.5011], ["Sn", 0.4598, 0.3457, 0.6566], ["O", 0.3671, 0.8761, 0.9908], ["O", 0.4931, 0.9562, 0.7097], ["O", 0.9954, 0.7834, 0.5255], ["O", 0.1419, 0.0311, 0.5408], ["Sn", 0.6706, 0.5797, 0.5954], ["O", 0.6335, 0.2408, 0.6502], ["Sn", 0.4348, 0.6432, 0.9092], ["Sn", 0.0015, 0.2136, 0.8301], ["O", 0.0951, 0.5787, 0.7921], ["Sn", 0.6712, 0.2767, 0.586], ["O", 0.7654, 0.9409, 0.7901], ["O", 0.529, 0.7725, 0.8734], ["O", 0.3526, 0.884, 0.4385], ["O", 0.5429, 0.4246, 0.6029], ["O", 0.9696, 0.7226, 0.6478], ["Sn", 0.8901, 0.9772, 0.9172], ["Zn", 0.5279, 0.46, 0.7574], ["O", 0.3845, 0.2553, 0.7079], ["O", 0.351, 0.6437, 0.8233], ["O", 0.2286, 0.7246, 0.7212], ["O", 0.5622, 0.8615, 0.6038], ["O", 0.6477, 0.0591, 0.8484], ["O", 0.5974, 0.112, 0.569], ["Zn", 0.0834, 0.0436, 0.7342], ["O", 0.0843, 0.326, 0.9591], ["Sn", 0.9638, 0.7497, 0.5859], ["Sn", 0.3692, 0.8271, 0.6018], ["O", 0.0771, 0.3166, 0.7815], ["O", 0.5929, 0.459, 0.815], ["Zn", 0.7642, 0.6843, 0.917], ["O", 0.3381, 0.491, 0.6491], ["Sn", 0.7569, 0.4174, 0.8427], ["O", 0.541, 0.6242, 0.5522], ["O", 0.4442, 0.487, 0.4736], ["O", 0.2628, 0.3505, 0.8661], ["Zn", 0.4633, 0.1126, 0.738], ["Zn", 0.026, 0.3033, 0.6669], ["Sn", 0.2423, 0.3015, 0.7479], ["O", 0.3541, 0.4237, 0.7845], ["O", 0.7938, 0.6969, 0.5756], ["O", 0.5164, 0.7049, 0.9603], ["O", 0.3868, 0.874, 0.542], ["O", 0.7091, 0.909, 0.5304], ["O", 0.7825, 0.8382, 0.8889], ["O", 0.6114, 0.144, 0.0049], ["O", 0.3427, 0.2376, 0.6248], ["O", 0.9136, 0.0512, 0.8584], ["Sn", 0.9934, 0.4677, 0.7503], ["Zn", 0.8451, 0.9892, 0.6928], ["O", 0.7334, 0.182, 0.4695], ["Zn", 0.0756, 0.6363, 0.5041], ["O", 0.2661, 0.2837, 0.4728], ["O", 0.2022, 0.9804, 0.6952], ["O", 0.1208, 0.1207, 0.4375], ["O", 0.6277, 0.6023, 0.4349], ["Sn", 0.8427, 0.7852, 0.7627], ["O", 0.9703, 0.966, 0.4688], ["O", 0.0169, 0.0653, 0.7876], ["O", 0.3192, 0.1564, 0.7807], ["O", 0.59, 0.4175, 0.7033], ["O", 0.8968, 0.8677, 0.97], ["O", 0.7188, 0.0427, 0.9417], ["O", 0.9541, 0.7827, 0.8158], ["O", 0.7836, 0.4283, 0.5911], ["O", 0.0709, 0.6881, 0.9693], ["O", 0.3001, 0.774, 0.9002], ["O", 0.1362, 0.2098, 0.7048], ["Sn", 0.7291, 0.9854, 0.5861], ["O", 0.8191, 0.5722, 0.8719], ["O", 0.958, 0.8888, 0.7238], ["O", 0.3665, 0.0071, 0.8713], ["O", 0.0909, 0.5868, 0.8841], ["O", 0.2037, 0.0387, 0.9631], ["O", 0.0633, 0.1484, 0.631], ["O", 0.8705, 0.4962, 0.7977], ["Sn", 0.267, 0.6004, 0.7692], ["Sn", 0.661, 0.8627, 0.8398], ["Zn", 0.8211, 0.6615, 0.6768], ["O", 0.7335, 0.9591, 0.6497], ["Zn", 0.5575, 0.8103, 0.532], ["O", 0.492, 0.2179, 0.943], ["O", 0.8088, 0.7469, 0.4539], ["O", 0.2514, 0.5099, 0.9458], ["O", 0.8248, 0.1589, 0.5851], ["Sn", 0.4643, 0.4594, 0.5342], ["O", 0.7109, 0.3199, 0.8919], ["Sn", 0.4244, 0.447, 0.847], ["O", 0.4179, 0.7763, 0.6618], ["O", 0.2858, 0.452, 0.551], ["Zn", 0.1352, 0.7298, 0.9174]]}, "structure_after_r2scan": {"lattice_angstrom": [[10.88, 0.0, 0.0], [0.0, 10.88, 0.0], [0.0, 0.0, 31.976]], "sites_fractional": [["Si", 0.0216, 0.0149, 0.4232], ["Si", 0.2316, 0.2194, 0.4292], ["Si", 0.9957, 0.458, 0.4308], ["Si", 0.267, 0.7723, 0.4278], ["Si", 0.5125, 0.9308, 0.4432], ["Si", 0.7794, 0.2579, 0.4292], ["Si", 0.511, 0.5094, 0.4288], ["Si", 0.6765, 0.744, 0.4272], ["Si", 0.1295, 0.3616, 0.3823], ["Si", 0.3691, 0.1328, 0.381], ["Si", 0.1303, 0.8743, 0.3821], ["Si", 0.3681, 0.6189, 0.387], ["Si", 0.6274, 0.3673, 0.3887], ["Si", 0.877, 0.1231, 0.3831], ["Si", 0.6077, 0.8839, 0.3779], ["Si", 0.8925, 0.6234, 0.3918], ["Si", 0.9995, 0.2456, 0.3394], ["Si", 0.2527, 0.9998, 0.3402], ["Si", 0.0009, 0.7478, 0.3421], ["Si", 0.2483, 0.4972, 0.3416], ["Si", 0.505, 0.2517, 0.3421], ["Si", 0.7508, 0.0012, 0.3404], ["Si", 0.489, 0.7435, 0.3402], ["Si", 0.7518, 0.502, 0.3454], ["Si", 0.125, 0.125, 0.2977], ["Si", 0.375, 0.375, 0.2977], ["Si", 0.125, 0.625, 0.2977], ["Si", 0.375, 0.875, 0.2977], ["Si", 0.625, 0.125, 0.2977], ["Si", 0.875, 0.375, 0.2977], ["Si", 0.625, 0.625, 0.2977], ["Si", 0.875, 0.875, 0.2977], ["Si", 0.0, 0.0, 0.2552], ["Si", 0.25, 0.25, 0.2552], ["Si", 0.0, 0.5, 0.2552], ["Si", 0.25, 0.75, 0.2552], ["Si", 0.5, 0.0, 0.2552], ["Si", 0.75, 0.25, 0.2552], ["Si", 0.5, 0.5, 0.2552], ["Si", 0.75, 0.75, 0.2552], ["Si", 0.125, 0.375, 0.2126], ["Si", 0.375, 0.125, 0.2126], ["Si", 0.125, 0.875, 0.2126], ["Si", 0.375, 0.625, 0.2126], ["Si", 0.625, 0.375, 0.2126], ["Si", 0.875, 0.125, 0.2126], ["Si", 0.625, 0.875, 0.2126], ["Si", 0.875, 0.625, 0.2126], ["Si", 0.0, 0.25, 0.1701], ["Si", 0.25, 0.0, 0.1701], ["Si", 0.0, 0.75, 0.1701], ["Si", 0.25, 0.5, 0.1701], ["Si", 0.5, 0.25, 0.1701], ["Si", 0.75, 0.0, 0.1701], ["Si", 0.5, 0.75, 0.1701], ["Si", 0.75, 0.5, 0.1701], ["Si", 0.125, 0.125, 0.1276], ["Si", 0.375, 0.375, 0.1276], ["Si", 0.125, 0.625, 0.1276], ["Si", 0.375, 0.875, 0.1276], ["Si", 0.625, 0.125, 0.1276], ["Si", 0.875, 0.375, 0.1276], ["Si", 0.625, 0.625, 0.1276], ["Si", 0.875, 0.875, 0.1276], ["Si", 0.9996, 0.0005, 0.0836], ["Si", 0.247, 0.2515, 0.0835], ["Si", 0.0038, 0.4999, 0.0816], ["Si", 0.2457, 0.7494, 0.0858], ["Si", 0.5025, 0.0018, 0.085], ["Si", 0.7488, 0.2529, 0.0835], ["Si", 0.5043, 0.4993, 0.0845], ["Si", 0.75, 0.7485, 0.0834], ["Si", 0.1392, 0.3831, 0.0353], ["Si", 0.3806, 0.1321, 0.0436], ["Si", 0.1246, 0.8732, 0.0421], ["Si", 0.3784, 0.6298, 0.0452], ["Si", 0.6271, 0.3799, 0.0393], ["Si", 0.875, 0.1279, 0.0408], ["Si", 0.6304, 0.8815, 0.0408], ["Si", 0.8754, 0.6257, 0.0398], ["Si", 0.9506, 0.243, 0.9838], ["Si", 0.2727, 0.9863, 0.0051], ["Si", 0.982, 0.7725, 0.9968], ["Si", 0.301, 0.4793, 0.9981], ["Si", 0.5011, 0.2494, 0.9949], ["Si", 0.7192, 0.0396, 0.9968], ["Si", 0.4752, 0.7779, 0.005], ["Si", 0.774, 0.4805, 0.9946], ["O", 0.1759, 0.1214, 0.8613], ["O", 0.9495, 0.6336, 0.73], ["O", 0.7301, 0.782, 0.7199], ["Zn", 0.98, 0.4157, 0.5815], ["O", 0.5271, 0.8742, 0.806], ["Sn", 0.0267, 0.1067, 0.576], ["O", 0.5085, 0.2508, 0.8557], ["Sn", 0.2288, 0.5172, 0.6052], ["O", 0.8339, 0.1211, 0.73], ["O", 0.0747, 0.5733, 0.5668], ["Sn", 0.3487, 0.1648, 0.8465], ["O", 0.8807, 0.3664, 0.4406], ["Sn", 0.6207, 0.8341, 0.6703], ["O", 0.6064, 0.8202, 0.4665], ["O", 0.9134, 0.3677, 0.7059], ["O", 0.6047, 0.3196, 0.5305], ["O", 0.728, 0.7139, 0.8025], ["Sn", 0.7401, 0.2714, 0.7073], ["O", 0.3999, 0.3718, 0.9887], ["O", 0.3255, 0.9896, 0.6138], ["O", 0.2577, 0.6999, 0.6049], ["O", 0.089, 0.8917, 0.9005], ["O", 0.7349, 0.5615, 0.9547], ["O", 0.0081, 0.3556, 0.868], ["Zn", 0.0875, 0.745, 0.7007], ["Zn", 0.3554, 0.8595, 0.7127], ["Sn", 0.1574, 0.4121, 0.9063], ["Sn", 0.6282, 0.1705, 0.9014], ["Sn", 0.0013, 0.5989, 0.8388], ["Sn", 0.357, 0.066, 0.5506], ["O", 0.4739, 0.6206, 0.743], ["Zn", 0.6135, 0.1475, 0.5049], ["Zn", 0.8684, 0.8685, 0.5029], ["Zn", 0.3906, 0.6138, 0.6879], ["O", 0.0926, 0.4218, 0.6309], ["Zn", 0.1667, 0.3447, 0.5116], ["O", 0.0686, 0.4803, 0.4752], ["Sn", 0.2646, 0.1168, 0.6586], ["Sn", 0.7505, 0.1091, 0.7929], ["O", 0.9384, 0.932, 0.5864], ["O", 0.5072, 0.0477, 0.4722], ["O", 0.8481, 0.2508, 0.8128], ["O", 0.6242, 0.1967, 0.7587], ["O", 0.9646, 0.1522, 0.9443], ["O", 0.686, 0.649, 0.6539], ["O", 0.198, 0.7472, 0.4727], ["Zn", 0.5834, 0.7528, 0.7645], ["O", 0.2077, 0.4577, 0.7281], ["O", 0.2361, 0.8569, 0.8169], ["O", 0.0515, 0.2772, 0.5504], ["Sn", 0.0786, 0.929, 0.8376], ["Zn", 0.2447, 0.9932, 0.9124], ["O", 0.8533, 0.3578, 0.9795], ["Sn", 0.3927, 0.8238, 0.8473], ["Zn", 0.13, 0.8938, 0.5021], ["Sn", 0.4799, 0.336, 0.6576], ["O", 0.3722, 0.8788, 0.9899], ["O", 0.5182, 0.9332, 0.7161], ["O", 0.008, 0.7728, 0.5253], ["O", 0.1598, 0.0216, 0.5419], ["Sn", 0.691, 0.5722, 0.597], ["O", 0.6519, 0.2349, 0.6502], ["Sn", 0.4673, 0.632, 0.9144], ["Sn", 0.0265, 0.2046, 0.8322], ["O", 0.1224, 0.5722, 0.792], ["Sn", 0.6915, 0.2701, 0.5869], ["O", 0.7942, 0.9354, 0.7951], ["O", 0.556, 0.7647, 0.8782], ["O", 0.3763, 0.8702, 0.4398], ["O", 0.5629, 0.4209, 0.6032], ["O", 0.992, 0.7155, 0.6492], ["Sn", 0.9137, 0.9834, 0.9217], ["Zn", 0.5592, 0.4591, 0.7603], ["O", 0.3977, 0.2239, 0.7053], ["O", 0.3826, 0.6295, 0.826], ["O", 0.2519, 0.7123, 0.723], ["O", 0.5876, 0.8577, 0.6066], ["O", 0.6717, 0.0527, 0.8528], ["O", 0.6176, 0.1056, 0.5689], ["Zn", 0.1076, 0.0336, 0.7365], ["O", 0.0819, 0.3172, 0.9916], ["Sn", 0.9841, 0.74, 0.5873], ["Sn", 0.3946, 0.8213, 0.6038], ["O", 0.1043, 0.3077, 0.784], ["O", 0.6245, 0.453, 0.818], ["Zn", 0.823, 0.6773, 0.9227], ["O", 0.3616, 0.4844, 0.6508], ["Sn", 0.7923, 0.41, 0.8467], ["O", 0.5641, 0.6195, 0.5521], ["O", 0.4565, 0.4853, 0.4752], ["O", 0.2939, 0.3527, 0.8642], ["Zn", 0.4841, 0.0939, 0.7425], ["Zn", 0.0474, 0.2948, 0.6692], ["Sn", 0.2682, 0.2898, 0.7502], ["O", 0.3862, 0.4145, 0.7846], ["O", 0.815, 0.6864, 0.5758], ["O", 0.5311, 0.707, 0.9651], ["O", 0.4124, 0.8698, 0.5438], ["O", 0.7262, 0.901, 0.5321], ["O", 0.8155, 0.8368, 0.8931], ["O", 0.6133, 0.1399, 0.0041], ["O", 0.361, 0.235, 0.6237], ["O", 0.9415, 0.0501, 0.8624], ["Sn", 0.0202, 0.4576, 0.7516], ["Zn", 0.8678, 0.9813, 0.6959], ["O", 0.7479, 0.1794, 0.4695], ["Zn", 0.0965, 0.6271, 0.5053], ["O", 0.275, 0.2794, 0.4721], ["O", 0.2333, 0.9761, 0.6983], ["O", 0.1257, 0.1157, 0.4384], ["O", 0.6262, 0.6066, 0.4338], ["Sn", 0.8669, 0.7805, 0.7657], ["O", 0.9805, 0.9492, 0.467], ["O", 0.0507, 0.0542, 0.7916], ["O", 0.3455, 0.1477, 0.7837], ["O", 0.6005, 0.4034, 0.7053], ["O", 0.9014, 0.8884, 0.9766], ["O", 0.7341, 0.046, 0.9432], ["O", 0.9814, 0.7751, 0.8178], ["O", 0.8041, 0.4209, 0.591], ["O", 0.0235, 0.6883, 0.9571], ["O", 0.3266, 0.7551, 0.9034], ["O", 0.1551, 0.201, 0.7077], ["Sn", 0.7451, 0.9781, 0.5887], ["O", 0.8508, 0.5697, 0.8737], ["O", 0.9847, 0.8833, 0.7262], ["O", 0.3885, 0.0027, 0.8754], ["O", 0.1282, 0.5827, 0.8817], ["O", 0.2131, 0.05, 0.9648], ["O", 0.0907, 0.1396, 0.6332], ["O", 0.8974, 0.4897, 0.7992], ["Sn", 0.296, 0.5896, 0.7716], ["Sn", 0.6895, 0.8549, 0.8452], ["Zn", 0.8451, 0.6524, 0.6799], ["O", 0.7565, 0.954, 0.6521], ["Zn", 0.5769, 0.7998, 0.5303], ["O", 0.5043, 0.2238, 0.9427], ["O", 0.8259, 0.7221, 0.4274], ["O", 0.2633, 0.5337, 0.9515], ["O", 0.8443, 0.1498, 0.5866], ["Sn", 0.4827, 0.4547, 0.5356], ["O", 0.7362, 0.3122, 0.8942], ["Sn", 0.4554, 0.4438, 0.848], ["O", 0.4424, 0.7671, 0.6628], ["O", 0.3046, 0.447, 0.5517], ["Zn", 0.1611, 0.7186, 0.9217]]}, "definitions": "The barrier for holes is the channel's valence edge less the insulator's, and that for electrons is the insulator's conduction edge less the channel's. By our own rule, the glass's valence edge passes over one filled level for every 20 anions, which in oxides usually puts it 0.2 to 0.7 eV under the highest, and with nitrogen can put it further. Its conduction edge passes over up to as many empty levels that are spread over fewer than ten atoms.", "notes_on_the_results": {"why_null": "Most of this design's stacks have no gap, so charge can cross their interfaces and pin the line-up. The mean barriers are left null, as are those of each stack with no gap."}, "run_times": ["r²SCAN and HSE06 on the channel's crystal in our DFT code (8 atoms): 26 s on 16 vCPUs (Intel Xeon).", "melt, quench and vibrations of the glass with PET-MAD, 6 runs (117 atoms): 1,052 to 2,542 s each on 4 vCPUs (AMD EPYC, Intel Xeon).", "r²SCAN relaxation of the glass in our DFT code, 6 runs (117 atoms): 129 to 874 s each on 16 vCPUs (AMD EPYC, Intel Xeon).", "levels of the glass in our DFT code, once with HSE06 and twice with dielectric-dependent PBE0, 6 runs (117 atoms): 450 to 841 s each on 16 vCPUs (AMD EPYC, Intel Xeon).", "melt and quench of the insulator on the channel with PET-MAD, 10 runs (234 atoms): 573 to 1,590 s each on 16 vCPUs (AMD EPYC, Intel Xeon).", "r²SCAN relaxation of the stack in our DFT code, 10 runs (234 atoms): 119 to 229 s each on 16 vCPUs (AMD EPYC, Intel Xeon)."]}